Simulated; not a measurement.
{"formula": "RbAgI4", "space_group": "C2/m", "property": "spin–orbit splittings at the band edges", "method": {"name": "r²SCAN with spin–orbit coupling", "program": "dft", "known_error": "In our tests on 11 semiconductors with no atom heavier than tellurium, r²SCAN's split-off energies were typically 5% under the measured ones (in Carrier and Wei, arXiv:cond-mat/0403409), while its gaps are usually too narrow, and its spin splittings have had only one test against measurement (Sakano et al., arXiv:1205.3005)."}, "notes": ["The bands, and so the gap, were made self-consistent with spin–orbit coupling, with no atom moved.", "The crystal has an inversion, which with time reversal keeps every level twofold, so no band's spins are split.", "Coordinates of k are in the reciprocal axes of the conventional cell.", "The remaining notes are on the crystal's structure and ground state.", "The gap of a halide in r²SCAN+rVV10 is typically 25 to 35% too narrow, by our tests.", "With spin–orbit coupling a gap in r²SCAN+rVV10 is usually too narrow, so it needn't be nearer the real one than the gap without."], "structure": {"cell": {"a": 9.767, "b": 6.361, "c": 8.28, "beta": 82.15}, "sites": [["Rb", "2a", 0, 0, 0], ["Ag", "2d", 0, 0.5, 0.5], ["I", "4i", 0.1231, 0, 0.5698], ["I", "4i", 0.3764, 0, 0.8135]], "relaxed_in": "r²SCAN+rVV10", "starting_structure": "a calculated one from the Alexandria database"}, "values": {"r²SCAN_gap_without_the_coupling_eV": 1.49, "r²SCAN_gap_with_the_coupling_eV": 1.3, "valence_top_at": "zone-boundary point k = (1, 0, 0.5)", "conduction_bottom_at": "zone-boundary point k = (0, 0, 0.5)", "valence_spin_splitting_meV": 0, "valence_spin_splitting_coefficient_α_eV_Å": 0, "conduction_spin_splitting_meV": 0, "conduction_spin_splitting_coefficient_α_eV_Å": 0}, "ground_state": {"method": "r²SCAN+rVV10", "program": "dft", "energy_above_hull_meV_per_atom": 76, "magnetic_order": "none"}, "notes_on_the_results": {"notes": ["Without the coupling, the valence edge at the zone-boundary point k = (1, 0, 0.5) has three levels within 436 meV. With it, the second pair of levels there lies 276 meV lower than the first, and the third 786 meV lower. The closest fit to one threefold level has a split-off energy of 541 meV. That doesn't count as a value, since levels so far apart may be unrelated, and fit by chance.", "Without the coupling, the conduction edge isn't a threefold level that lies clear of the other bands, so it gets no split-off energy."]}, "run_times": {"this_property": ["r²SCAN single point, 2 runs (6 atoms): 9 s (36 k-points) and 19 s (160 k-points) on 4 vCPUs (Intel Xeon).", "r²SCAN single point with band energies, 2 runs (6 atoms, 36 k-points): 14 s (bands at 30 k-points) and 24 s (bands at 86 k-points) on 4 vCPUs (Intel Xeon).", "r²SCAN+SOC single point with band energies (6 atoms, 36 k-points, with a search for the band edges over many further k-points): 12 s on 16 vCPUs (Intel Xeon).", "Together these used 7.6 vCPU-minutes."]}}